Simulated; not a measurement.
{"film": "amorphous In–W–Zn oxide (In:W:Zn = 3:1:2)", "defect": "one added H", "series": "Added H atoms in amorphous In–W–Zn oxide (In:W:Zn = 3:1:2), from site to site", "method": "Plane-wave PAW DFT in our DFT code, at the one k-point (¼, ¼, ¼) and at the film's own fixed lattice. r²SCAN found the structures, with the middle of a smooth cutoff at 330 eV in the searches and then at 540 eV. HSE06, DD-PBE0 and HISS are single points at those structures, at 510 eV. DD-PBE0 has 1/ε∞ = 0.254 of exact exchange, by the film's calculated ε∞, and HISS is a double range-separated hybrid. An even number of electrons was relaxed without spin, and then tested for a lower magnetic state in r²SCAN, but in the hybrids' single points only at saddles with a narrow gap, and where W has about a fifth or more of r²SCAN's highest filled level. \"HSE06, relaxed\" is no single point, but has each structure converged again in HSE06. At each charge DFT relaxed starting structures about the site, and for a full shell that stayed there a learned potential proposed more. The lowest form at the site was taken, which needn't be the lowest in the cell. Where hops were searched, it then settled, step by step, into any lower minimum that it reaches with its electrons kept, either over less than 0.2 eV or, if that minimum is no hop away, by a way no higher than its lowest hop. Values are for the settled form unless they say otherwise. No search was made for single electrons on one or two W ions, which r²SCAN may not hold. H was searched throughout one sphere, of radius 3.5 Å about an O, so its forms lie at different places. At +1 it's a hydroxyl. At −1 it was searched as H⁻ on metal, and separately as a hydroxyl beside two electrons that metals trap within 4.2 Å of the H, and a level takes the lower of those in each method unless it says otherwise. That second search mostly began by drawing two metals together as the O between them made way, or by making room for a lone pair on any Sn, Sb or Ge. It had no learned potential, hops or settling, so how fast its form arises is unknown, and charge 0 wasn't started from it. A hop moves an O or H by over 1.5 Å to another site, or changes what an H is bonded to. It keeps any trapped electrons at every minimum and saddle on its way, and in r²SCAN has a barrier back of at least 0.15 eV. Its barrier is r²SCAN's highest saddle over the start, with no zero-point energy or correction for images. Where it has several, those within 0.1 eV of that one were tested too, and some lower ones, as where its prefactor is large. Its rate adds the waiting time over any of them that lengthens the wait by a quarter or more in some method. An untested one may still be the slowest. A rate is along that one way, and counts no time in any minimum but the start. A hop's end may fall further. A single hop may be undone, so these aren't the activation energies of diffusion. Climbing-image nudged elastic bands (NEBs) ran towards the likeliest neighbouring minima. A saddle was sought at each hump, and any that converged was relaxed down both sides, until saddles, or NEBs with no hump, joined the two ends, or a few rounds had run. The lowest hops found are given, with each sort of end in turn. Rates are from harmonic transition-state theory with quantum modes and no thermal expansion, times Skodje and Truhlar's tunnelling factor for a parabolic barrier. A prefactor is one saddle's rate divided by exp(−barrier/kT), so it includes the zero-point energy, which the barrier leaves out. Every method's rate has r²SCAN's prefactor, in which any other mode within 15 cm⁻¹ of zero counts as 15. The modes are the whole cell's, at the lower cutoff. Structures and charges are r²SCAN's. A metal counts as bonded to O and to H within 2.65 and 2.45 Å for In, 2.55 and 2.25 Å for W and 2.5 and 2.25 Å for Zn. A bond to O is broken or made if it passes that by 0.15 Å on both sides. Coordinates are in Å from the O, the vacant site, the H or the middle of two H.", "film's_making": "The film is modelled by 6 cubic and periodic cells of 155 atoms, with no surface and no hydrogen of their own. They're fully oxidised (In at +3, W at +6, Zn at +2), so no cation dopes them, and they have no carriers. A learned potential cooled each from a melt, at 30 K/ps from 1,900 to 700 K, at no pressure. Its cations began mixed at random, and cells so small can't show whether they would separate. r²SCAN relaxed the cells to zero pressure, though a cube keeps a shear stress, mostly of 1 to 2 GPa, and aged them: it put a vacancy (neutral, and +2) or a proton at each O, or a hydride beside each metal atom, relaxed, undid that and relaxed again, and kept forms that were over 0.04 eV lower with no O–O or metal–metal bond. A wider search can still find lower ones. A sputtered or ALD film isn't made so, and its structure may differ.", "known_errors": "A random sample of defects was repeated, across some tens of amorphous oxides of In or Sn with various other cations. At the same structures, 55 r²SCAN barriers differed in VASP by 0.04 eV (root mean square; 5% of their mean). Against the RPA at the same structures, 227 barriers differed by 14% of their mean in r²SCAN, 8% in HSE06, 7% in DD-PBE0 and 18% in HISS (root mean squares). On average r²SCAN's were 7% lower, and HISS's 7% higher. The following tests are of the same methods in amorphous In–Ga–Zn oxides, and not in this film. At 34 sites r²SCAN's search was repeated with twice the effort and another seed. Of their 50 lowest barriers, 37 stayed within 0.05 eV. The rest moved by a median of 24%, and three several-fold, mostly as the defect began in another form. At the full cutoff and with opposite finite differences, 12 hops' r²SCAN prefactors moved by 0.08 of a decade (root mean square; 20%), but the harmonic approximation itself wasn't tested. Converged again in cells eight times as large, in r²SCAN at the lower cutoff, 61 barriers moved by 0.10 eV (root mean square; 12% of their mean), and most where the defect rearranges the film widely. Nine more had saddles whose filled level lay over r²SCAN's conduction edge or within 0.3 eV of it, and at least four of those ionised. Even with their electrons kept at the defect, the nine fell by 25% on average (17% in HSE06 at those structures), and two by over 75%. ", "lab_check": "Nothing that this method gives for defects in this film has been checked against measurements. Against six measured amorphous oxides with Sn or Mg, HSE06's gaps were on average 31% too narrow, and HISS's and DD-PBE0's 12 and 15% off (root mean squares). What follows is of the same method in oxides of In, Ga and Zn alone. We found no measurement of single hops in a film, or of H⁻'s, so only H⁺'s long-range diffusion was tested. For H⁺ in crystalline In₂O₃, HSE06's diffusivity at 450 °C was 6 times the measured one, within our bar of 30 times, but its activation energy was 44% (0.21 eV) too high, which misses our bar of 25%. In amorphous InGaZnO₄, HSE06's diffusivity (a geometric mean of eight cells) was off from four measured ones by a factor of 12 (from the logarithms' root mean square), within the bar of 30, being about 12 times too low at 100 °C and 19 times too high at 400. Its activation energy was 54% (0.44 eV) over the slope through those four, which misses the bar of 25%, and the other methods' were 46 to 68% over. The search was widened after the first comparison, in which HSE06 had a factor of 14 and 61%. The four are from one study, by way of a later paper's figure, of films rich in H whose ratio we took to be 1:1:1, and don't lie on one line: deuterium's slope up to 200 °C is 0.89 eV, and H's from 300 °C is 1.29. In crystalline ZnO, where we set no bar as measured slopes disagree, HSE06's diffusivity at 300 °C was about 85 times two measured ones, which traps may lower. Models of films' anneals and transistors' drift that were built on like calculations have missed their tests against measurements.", "cell": {"atoms": "In30 W10 Zn20 O95", "side_Å": 12.66, "film's_density_g/cm³": 6.67}, "site": "cell 4, site 76, an O that was chosen at random, apart from its cell's others", "charges": [{"charge": "+1", "start": {"hydrogen_is": "a hydroxyl", "hydrogen": [{"nearest_O_Å": 0.982, "next_O_Å": 1.88, "between_those_O_Å": 2.83, "nearest_O's_metals": "In at 2.15 Å (5 O), W at 2.17 Å (6 O), In at 2.63 Å (6 O)", "Bader_charge_e": 0.62}]}, "search": "15 relaxations at neighbouring places, 31 NEBs and 42 saddles", "hops": [{"hop": "the proton moves to another O", "saddles_on_the_way": 2, "at_the_highest": "H turns on its O", "H_moves_Å": [2.23], "film's_change": {"furthest_move": "Zn by 1.55 Å", "move_over_0.5_Å": "1 Zn, 1 In and 1 O", "bonds_broken": "1 In–O and 2 Zn–O", "bonds_made": "2 Zn–O"}, "saddle": {"its_unstable_mode_moves_most": "H", "hydrogen": [{"nearest_O_Å": 0.966, "next_O_Å": 2.25, "between_those_O_Å": 2.83, "nearest_O's_metals": "In at 2.14 Å (5 O), W at 2.14 Å (6 O)", "Bader_charge_e": 0.57}], "atoms_within_3.5_Å_of_the_moving_H_xyz": "H 0.00 0.00 0.00; O -0.23 -0.94 0.03; O -0.33 1.08 -1.95; O 1.93 -0.07 -1.47; O 1.31 1.02 1.77; Zn -0.52 1.38 1.99; W 1.52 -1.80 -0.86; In -2.35 -1.03 0.20; O 2.34 -1.29 0.71; O -2.04 0.03 2.07; Zn -1.11 -0.51 -2.83; O 0.26 -1.97 -2.39; In 2.91 1.04 0.35; O -2.96 0.97 -0.27; In -1.48 2.62 -1.08; O 2.01 2.37 -1.06; O -1.46 2.79 1.04; W 1.41 1.49 -2.72; O 0.82 -3.39 -0.10", "imaginary_wavenumber_cm⁻¹": 350}, "end": {"hydrogen_is": "a hydroxyl", "hydrogen": [{"nearest_O_Å": 1.023, "next_O_Å": 1.5, "between_those_O_Å": 2.52, "nearest_O's_metals": "Zn at 2.03 Å (4 O), In at 2.14 Å (5 O), W at 2.19 Å (6 O)", "Bader_charge_e": 0.62}]}, "end_over_the_start_eV": {"r²SCAN": 0.31, "HSE06": 0.2, "DD-PBE0": 0.2, "HISS": 0.22, "HSE06, relaxed": 0.18}, "barrier_eV": {"r²SCAN": 0.49, "HSE06": 0.46, "DD-PBE0": 0.46, "HISS": 0.46, "HSE06, relaxed": 0.44}, "barrier's_range_across_methods": {"eV": 0.05, "percent_of_their_mean": 11}, "zero-point_change_eV": -0.04, "rates": {"100 °C": {"prefactor_THz": 30.0, "log10_of_the_rate_per_second": {"r²SCAN": 6.9, "HSE06": 7.3, "DD-PBE0": 7.2, "HISS": 7.3, "HSE06, relaxed": 7.5}, "range_in_decades": 0.7, "H's_rate_over_D's": 1.4}, "250 °C": {"prefactor_THz": 28.0, "log10_of_the_rate_per_second": {"r²SCAN": 8.7, "HSE06": 9.0, "DD-PBE0": 9.0, "HISS": 9.0, "HSE06, relaxed": 9.2}, "range_in_decades": 0.5, "H's_rate_over_D's": 1.3}, "400 °C": {"prefactor_THz": 27.0, "log10_of_the_rate_per_second": {"r²SCAN": 9.8, "HSE06": 10.0, "DD-PBE0": 10.0, "HISS": 10.0, "HSE06, relaxed": 10.1}, "range_in_decades": 0.4, "H's_rate_over_D's": 1.3}}}, {"hop": "the proton moves to another O", "saddles_on_the_way": 1, "H_moves_Å": [1.73], "film's_change": {"furthest_move": "O by 0.25 Å"}, "saddle": {"its_unstable_mode_moves_most": "H", "hydrogen": [{"nearest_O_Å": 1.25, "next_O_Å": 1.25, "between_those_O_Å": 2.41, "nearest_O's_metals": "Zn at 1.94 Å (4 O), In at 2.23 Å (5 O), In at 2.32 Å (5 O)", "Bader_charge_e": 0.6}], "atoms_within_3.5_Å_of_the_moving_H_xyz": "H 0.00 0.00 0.00; O -1.01 0.42 0.61; O 0.48 -0.75 -0.88; In -1.67 -0.62 -1.24; Zn -1.49 -0.67 2.14; O 2.27 1.57 0.36; In 0.36 -2.81 0.21; Zn 0.93 2.80 0.52; O -2.08 1.48 -1.63; O -1.66 -2.57 -0.46; O -0.51 -2.32 2.21; O 3.11 -0.81 -0.53; In -2.24 2.35 0.26; W 2.22 -1.22 -2.07; O 1.08 0.01 3.22", "imaginary_wavenumber_cm⁻¹": 1326}, "end": {"hydrogen_is": "a hydroxyl", "hydrogen": [{"nearest_O_Å": 0.971, "next_O_Å": 2.37, "between_those_O_Å": 2.87, "nearest_O's_metals": "Zn at 2.00 Å (4 O), In at 2.24 Å (5 O), In at 2.40 Å (5 O)", "Bader_charge_e": 0.58}]}, "end_over_the_start_eV": {"r²SCAN": 0.31, "HSE06": 0.3, "DD-PBE0": 0.3, "HISS": 0.29, "HSE06, relaxed": 0.28}, "barrier_eV": {"r²SCAN": 0.9, "HSE06": 0.94, "DD-PBE0": 0.95, "HISS": 1.07, "HSE06, relaxed": 0.92}, "barrier's_range_across_methods": {"eV": 0.17, "percent_of_their_mean": 18}, "zero-point_change_eV": -0.15, "rates": {"100 °C": {"prefactor_THz": 12000.0, "log10_of_the_rate_per_second": {"r²SCAN": 4.0, "HSE06": 3.4, "DD-PBE0": 3.2, "HISS": 1.6, "HSE06, relaxed": 3.7}, "range_in_decades": 2.3, "H's_rate_over_D's": 8.3}, "250 °C": {"prefactor_THz": 1800.0, "log10_of_the_rate_per_second": {"r²SCAN": 6.6, "HSE06": 6.2, "DD-PBE0": 6.1, "HISS": 4.9, "HSE06, relaxed": 6.4}, "range_in_decades": 1.7, "H's_rate_over_D's": 3.6}, "400 °C": {"prefactor_THz": 780.0, "log10_of_the_rate_per_second": {"r²SCAN": 8.2, "HSE06": 7.8, "DD-PBE0": 7.8, "HISS": 6.9, "HSE06, relaxed": 8.0}, "range_in_decades": 1.3, "H's_rate_over_D's": 2.6}}}, {"hop": "the proton moves to another O", "saddles_on_the_way": 1, "H_moves_Å": [1.51], "film's_change": {"furthest_move": "Zn by 1.12 Å", "move_over_0.5_Å": "1 Zn", "bonds_broken": "1 In–O and 1 Zn–O", "bonds_made": "1 Zn–O"}, "saddle": {"its_unstable_mode_moves_most": "H", "hydrogen": [{"nearest_O_Å": 1.214, "next_O_Å": 1.23, "between_those_O_Å": 2.3, "nearest_O's_metals": "W at 2.05 Å (6 O), In at 2.14 Å (6 O), In at 2.37 Å (7 O)", "Bader_charge_e": 0.62}], "atoms_within_3.5_Å_of_the_moving_H_xyz": "H 0.00 0.00 0.00; O 1.19 -0.17 -0.16; O -1.07 -0.23 -0.55; W 0.44 -0.80 -1.96; O 0.36 2.15 0.89; O -0.01 -2.46 -1.18; O 0.93 0.94 -2.41; In -1.34 -2.39 0.56; In 1.88 2.06 -0.60; O 0.37 -2.13 1.91; Zn -1.50 2.34 0.95; In 2.36 -1.32 1.21; In 0.98 1.31 2.64; In -3.15 0.03 -0.82; O -3.04 1.07 1.09", "imaginary_wavenumber_cm⁻¹": 1214}, "end": {"hydrogen_is": "a hydroxyl", "hydrogen": [{"nearest_O_Å": 0.991, "next_O_Å": 1.67, "between_those_O_Å": 2.52, "nearest_O's_metals": "W at 2.10 Å (6 O), In at 2.14 Å (6 O), In at 2.48 Å (7 O)", "Bader_charge_e": 0.61}]}, "end_over_the_start_eV": {"r²SCAN": 0.63, "HSE06": 0.55, "DD-PBE0": 0.55, "HISS": 0.53, "HSE06, relaxed": 0.53}, "barrier_eV": {"r²SCAN": 1.17, "HSE06": 1.14, "DD-PBE0": 1.14, "HISS": 1.2, "HSE06, relaxed": 1.12}, "barrier's_range_across_methods": {"eV": 0.08, "percent_of_their_mean": 7}, "zero-point_change_eV": -0.14, "rates": {"100 °C": {"prefactor_THz": 7700.0, "log10_of_the_rate_per_second": {"r²SCAN": 0.1, "HSE06": 0.5, "DD-PBE0": 0.4, "HISS": -0.4, "HSE06, relaxed": 0.7}, "range_in_decades": 1.1, "H's_rate_over_D's": 6.8}, "250 °C": {"prefactor_THz": 1500.0, "log10_of_the_rate_per_second": {"r²SCAN": 3.9, "HSE06": 4.2, "DD-PBE0": 4.1, "HISS": 3.6, "HSE06, relaxed": 4.4}, "range_in_decades": 0.8, "H's_rate_over_D's": 3.4}, "400 °C": {"prefactor_THz": 690.0, "log10_of_the_rate_per_second": {"r²SCAN": 6.1, "HSE06": 6.3, "DD-PBE0": 6.3, "HISS": 5.8, "HSE06, relaxed": 6.4}, "range_in_decades": 0.6, "H's_rate_over_D's": 2.6}}}]}, {"charge": "−1", "start": {"hydrogen_is": "H on metal", "hydrogen": [{"nearest_O_Å": 2.413, "its_metals": "In at 1.79 Å (4 O), In at 1.99 Å (5 O)", "Bader_charge_e": -0.39}]}, "search": "43 relaxations at neighbouring places, 16 NEBs and 21 saddles", "hops": [{"hop": "from H on metal to a hydroxyl", "saddles_on_the_way": 1, "H_moves_Å": [1.89], "film's_change": {"furthest_move": "In by 0.30 Å", "bonds_made": "1 Zn–O"}, "saddle": {"its_unstable_mode_moves_most": "H", "hydrogen": [{"nearest_O_Å": 1.376, "next_O_Å": 2.76, "between_those_O_Å": 2.7, "nearest_O's_metals": "W at 1.89 Å (6 O), Zn at 2.00 Å (4 O)", "its_metals": "In at 1.89 Å (4 O)", "Bader_charge_e": 0.04}], "atoms_within_3.5_Å_of_the_moving_H_xyz": "H 0.00 0.00 0.00; O -0.91 -0.84 0.61; In 0.75 1.44 -0.98; Zn -0.65 -1.97 -1.03; O -2.37 1.39 0.22; W -2.23 -0.11 1.74; O 1.29 -2.23 -1.18; O 1.68 -0.39 2.25; In 2.58 -1.15 0.44; Zn 0.84 1.37 2.38; O 1.12 2.60 0.93; O -1.18 1.23 2.47; O -1.36 -1.41 -2.67; O 0.27 1.49 -3.14", "imaginary_wavenumber_cm⁻¹": 1005}, "end": {"hydrogen_is": "a hydroxyl", "hydrogen": [{"nearest_O_Å": 0.975, "next_O_Å": 1.97, "between_those_O_Å": 2.93, "nearest_O's_metals": "Zn at 2.02 Å (4 O), W at 2.08 Å (6 O)", "Bader_charge_e": 0.58}], "trapped_electrons": {"of_the_highest_filled_level": "In with 4 O has 22% (and gains 0.65 e), In with 5 O has 15% (and gains 0.41 e)", "closest_of_those_metals": "In–In at 3.04 Å, against 3.48 in the perfect film"}}, "end_over_the_start_eV": {"r²SCAN": -0.03, "HSE06": -0.05, "DD-PBE0": -0.04, "HISS": 0.13}, "barrier_eV": {"r²SCAN": 0.61, "HSE06": 0.65, "DD-PBE0": 0.67, "HISS": 0.82, "HSE06, relaxed": 0.65}, "barrier's_range_across_methods": {"eV": 0.21, "percent_of_their_mean": 32}, "zero-point_change_eV": -0.09, "rates": {"100 °C": {"prefactor_THz": 260.0, "log10_of_the_rate_per_second": {"r²SCAN": 6.2, "HSE06": 5.6, "DD-PBE0": 5.4, "HISS": 3.3, "HSE06, relaxed": 5.6}, "range_in_decades": 2.9, "H's_rate_over_D's": 2.7}, "250 °C": {"prefactor_THz": 110.0, "log10_of_the_rate_per_second": {"r²SCAN": 8.2, "HSE06": 7.8, "DD-PBE0": 7.6, "HISS": 6.1, "HSE06, relaxed": 7.8}, "range_in_decades": 2.1, "H's_rate_over_D's": 1.9}, "400 °C": {"prefactor_THz": 77.0, "log10_of_the_rate_per_second": {"r²SCAN": 9.3, "HSE06": 9.0, "DD-PBE0": 8.9, "HISS": 7.7, "HSE06, relaxed": 9.0}, "range_in_decades": 1.6, "H's_rate_over_D's": 1.6}}, "notes": ["At the end, relaxing in HSE06 led to another structure, with a move of 0.6 Å, so that has no value."]}, {"hop": "H moves among the metals", "saddles_on_the_way": 1, "H_moves_Å": [2.67], "film's_change": {"furthest_move": "O by 2.08 Å", "move_over_0.5_Å": "10 O, 1 Zn, 1 W and 2 In", "bonds_broken": "4 In–O, 1 W–O and 1 Zn–O", "bonds_made": "3 In–O and 3 Zn–O"}, "saddle": {"its_unstable_mode_moves_most": "H", "hydrogen": [{"nearest_O_Å": 2.153, "its_metals": "In at 1.69 Å (4 O), Zn at 2.22 Å (4 O), In at 2.23 Å (5 O)", "Bader_charge_e": -0.34}], "atoms_within_3.5_Å_of_the_moving_H_xyz": "H 0.00 0.00 0.00; In 0.75 -1.47 0.33; O 0.61 1.31 -1.59; Zn -1.55 0.36 1.54; In -1.52 0.94 -1.33; O -1.16 2.01 0.57; O -2.36 -0.67 -0.22; O -0.41 -0.95 2.31; O 1.71 -1.34 -1.67; Zn 0.51 2.79 -0.16; O 2.41 -1.16 1.67; W 2.26 0.41 -2.18; O 3.03 0.75 -0.56; Zn 1.33 -0.40 3.16", "imaginary_wavenumber_cm⁻¹": 120}, "end": {"hydrogen_is": "H on metal", "hydrogen": [{"nearest_O_Å": 2.446, "its_metals": "In at 1.85 Å (5 O)", "Bader_charge_e": -0.44}]}, "end_over_the_start_eV": {"r²SCAN": 0.62, "HSE06": 0.62, "DD-PBE0": 0.62, "HISS": 0.61, "HSE06, relaxed": 0.59}, "barrier_eV": {"r²SCAN": 1.08, "HSE06": 1.03, "DD-PBE0": 1.03, "HISS": 1.01, "HSE06, relaxed": 1.04}, "barrier's_range_across_methods": {"eV": 0.07, "percent_of_their_mean": 6}, "zero-point_change_eV": 0.02, "rates": {"100 °C": {"prefactor_THz": 1.9, "log10_of_the_rate_per_second": {"r²SCAN": -2.3, "HSE06": -1.6, "DD-PBE0": -1.7, "HISS": -1.4, "HSE06, relaxed": -1.7}, "range_in_decades": 0.9, "H's_rate_over_D's": 0.9}, "250 °C": {"prefactor_THz": 2.4, "log10_of_the_rate_per_second": {"r²SCAN": 2.0, "HSE06": 2.5, "DD-PBE0": 2.4, "HISS": 2.7, "HSE06, relaxed": 2.4}, "range_in_decades": 0.6, "H's_rate_over_D's": 1.0}, "400 °C": {"prefactor_THz": 2.7, "log10_of_the_rate_per_second": {"r²SCAN": 4.4, "HSE06": 4.8, "DD-PBE0": 4.7, "HISS": 4.9, "HSE06, relaxed": 4.7}, "range_in_decades": 0.5, "H's_rate_over_D's": 1.0}}}]}], "note_on_the_runs": "A run of rough relaxations has up to four, with the time of all and the steps of the longest.", "run_times": ["rough r²SCAN relaxations of a search, in our DFT code, 16 runs (156 atoms): 247 to 1,913 s each on 4 vCPUs (AMD EPYC, Intel Xeon).", "rough r²SCAN bands, with their saddles and descents, in our DFT code, 47 runs (156 atoms): 324 to 9,832 s each on 4 vCPUs (AMD EPYC, Intel Xeon).", "r²SCAN saddle search and single point, in our DFT code, 5 runs (156 atoms): 356 to 762 s each on 8 vCPUs (AMD EPYC, Intel Xeon).", "single points in HSE06, DD-PBE0, HISS, with the search for lower states, in our DFT code, 4 runs (156 atoms): 43 to 70 s each on one H100.", "HSE06 saddle search and single point, in our DFT code, 3 runs (156 atoms): 39 to 50 s each on one H100.", "r²SCAN relaxation and single point, in our DFT code, 5 runs (156 atoms): 254 to 900 s each on 8 vCPUs (AMD EPYC, Intel Xeon).", "single points in HSE06, DD-PBE0, HISS, with the search for lower states, in our DFT code, 6 runs (156 atoms): 657 to 2,366 s each on 16 vCPUs (AMD EPYC, Intel Xeon).", "HSE06 relaxation and single point, in our DFT code, 3 runs (156 atoms): 499 to 1,085 s each on 16 vCPUs (AMD EPYC, Intel Xeon).", "the whole cell's rough r²SCAN force constants, by finite differences, in our DFT code, 8 runs (156 atoms): 165 to 237 s each on one H100.", "HSE06 relaxation and single point, in our DFT code, 2 runs (156 atoms): 26 to 38 s each on one H100.", "HSE06 saddle search and single point, in our DFT code, 2 runs (156 atoms): 1,226 to 1,936 s each on 16 vCPUs (AMD EPYC, Intel Xeon).", "single points in r²SCAN, HSE06, DD-PBE0, HISS, with the search for lower states, in our DFT code, 2 runs (156 atoms): 50 to 55 s each on one H100."]}